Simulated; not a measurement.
{"formula": "Ca3ScAu4", "space_group": "P4/mmm", "property": "relaxed structure and formation energy", "method": {"name": "r²SCAN", "program": "our DFT code", "known_error": "On alloys and other crystals with few anions or none in our tests, it missed measured formation enthalpies by 0.05 eV per atom and volumes by 1.5% on average. Its competing phases and elements may have used any of our builds. Put on one zero, their energies agreed within 0.13 meV per atom in nine of ten, but about one magnetic run in fifty ended in another state."}, "notes": ["A learned potential took the relaxation's first steps, and DFT finished it. No distortion of lower symmetry was looked for, except any that an order of spins or orbitals brings, so the crystal may be unstable against one.", "The values with spin–orbit coupling rest on a further run, with no atom moved. All the others leave it out. In our tests on six compounds, our DFT code and VASP differed by 0.01 eV per atom on average in the coupling's effect on the formation energy.", "The hull is built from a list of measured and predicted phases of these elements, in the same method. Most of those were relaxed by a learned potential and then loosely by DFT, which in a few left the potential's cell as it was.", "In our tests the cohesive energies of 22 transition metals missed by 0.4 eV per atom on average, and a compound carries its elements' errors in proportion.", "The states at the Fermi level are averaged over about 0.1 eV.", "A label such as Ca1 counts that element's sites, in the structure's order.", "The formation energy is relative to fcc Ca, hcp Sc (ferromagnetic in r²SCAN, unlike the real metal; the moments lower that metal by about 40 meV per Sc atom) and fcc Au.", "Our list of phases has no other structure of this formula, so none was compared."], "caution": "Some of these results are doubtful; see the notes after them.", "structure": {"cell": {"a": 3.53, "c": 14.335}, "sites": [["Ca", "1a", 0, 0, 0], ["Ca", "2g", 0, 0, 0.2569], ["Sc", "1b", 0, 0, 0.5], ["Au", "2h", 0.5, 0.5, 0.1276], ["Au", "2h", 0.5, 0.5, 0.3958]], "relaxed_in": "r²SCAN", "before_relaxation": {"source": "a calculated one from the Alexandria database", "space_group": "P4/mmm", "cell": {"a": 3.558, "c": 14.47}, "sites": [["Ca", "1a", 0, 0, 0], ["Ca", "2g", 0, 0, 0.257], ["Sc", "1b", 0, 0, 0.5], ["Au", "2h", 0.5, 0.5, 0.1282], ["Au", "2h", 0.5, 0.5, 0.3953]]}}, "values": {"formation_energy_eV_per_atom": -0.821, "energy_above_hull_meV_per_atom": 34, "cohesive_energy_eV_per_atom": 3.82, "band_gap_eV": 0.0, "states_at_fermi_level_per_eV_per_atom": 0.68, "unenhanced_sommerfeld_coefficient_mJ_per_K2_per_mol_of_atoms": 1.59, "density_g_per_cm3": 8.86, "volume_Å3_per_atom": 22.33, "magnetic_order": "none", "formation_energy_with_spin_orbit_eV_per_atom": -0.839, "band_gap_with_spin_orbit_eV": 0.0, "states_at_fermi_level_with_spin_orbit_per_eV_per_atom": 0.52, "dimensions_of_bonding": 3, "is_polar": false, "nearest_neighbours_Å": {"Sc–Au": 2.91, "Ca–Au": 3.09}, "neighbours": {"Ca1": "8 Au at 3.09 Å and 4 Ca at 3.53 Å", "Ca2": "8 Au (4 at 3.11 and 4 at 3.19 Å), 1 Sc at 3.48 Å and 4 Ca at 3.53 Å", "Sc": "8 Au at 2.91 Å, 2 Ca at 3.48 Å and 4 Sc at 3.53 Å", "Au1": "8 Ca (4 at 3.09 and 4 at 3.11 Å) and 4 Au at 3.53 Å", "Au2": "4 Sc at 2.91 Å, 5 Au (1 at 2.99 and 4 at 3.53 Å) and 4 Ca at 3.19 Å"}, "lowest_mixture_of_other_formulas": [{"formula": "CaAu", "space_group": "P2_1/m", "share_of_atoms": 0.75, "formation_energy_eV_per_atom": -0.853, "structure_is_by_analogy": true}, {"formula": "ScAu", "space_group": "Cmcm", "share_of_atoms": 0.25, "formation_energy_eV_per_atom": -0.86, "structure_is_by_analogy": true}], "energy_above_that_mixture_meV_per_atom": 34}, "notes_on_the_results": {"notes": ["The ScAu in the mixture lies 5 meV per atom below a measured form, which is in space group Pm-3m (COD 1510291).", "No lower state came from starting with parallel spins.", "Spin–orbit coupling's change in the states at the Fermi level is so large that it may come from a sharp peak in the density of states, and is then unreliable."]}, "run_times": {"relaxation_and_ground_state": ["The learned potential PET-MAD, first guess at the structure, which DFT may not use (8 atoms): 13 s on 4 vCPUs (AMD EPYC).", "Our DFT code, r²SCAN single point, 5 runs (8 atoms): from 11 s (50 k-points, spin-polarised) to 30 s (484 k-points) on 4 vCPUs (Intel Xeon), summing to 1.7 min.", "Our DFT code, r²SCAN relaxation (8 atoms, 256 k-points, 4 steps): 22 s on 4 vCPUs (Intel Xeon).", "Our DFT code, r²SCAN single point with band energies (8 atoms, 256 k-points, bands at 141 k-points): 10 s on 16 vCPUs (AMD EPYC).", "Our DFT code, r²SCAN single point with density of states (8 atoms, 98 k-points, 784-point k-mesh for the density of states): 22 s on 4 vCPUs (Intel Xeon).", "Our DFT code, r²SCAN+SOC single point with density of states (8 atoms, 98 k-points, 784-point k-mesh for the density of states): 18 s on 16 vCPUs (AMD EPYC).", "Together these used 18 vCPU-minutes."]}}